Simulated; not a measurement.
{"material": "amorphous Sc₀.₆Al₀.₄O₁.₅ on AlGaAs₂", "family": "amorphous insulators on silicon, germanium and other cubic channels", "design": {"channel": "AlGaAs2", "host": "Sc", "guest": "Al", "share": 0.4, "nitrogen": 0}, "what": "one cell of amorphous Sc₀.₆Al₀.₄O₁.₅", "formula": "Al18Sc28O69", "method": "Quenched from the melt with the learned potential PET-MAD, which also gave the vibrations, and relaxed with its cell in r²SCAN (our DFT code). The gap with vibrations is from one snapshot, so its difference from the gap at rest is noisy. A gap is at Γ. It passes over one filled level for every 20 anions, and up to as many empty ones that are spread over fewer than ten atoms. Our DFT code is version 0.2.0, and VASP is version 6.6.1, in our patched build r10. PET-MAD gives forces in two ways, as the gradient of its energy and by a quicker direct prediction, which needn't agree with it. This cell was quenched with the gradient, and the glasses in the method's own check against measurements with the direct forces. The optical permittivity is from r²SCAN in VASP.", "check_against_measurements": {"summary": "This method failed its check, against internal photoemission from one group on 12 channels and photoemission from seven groups on silicon. Between channels, a change in the insulator's conduction edge over the channel's valence edge was 0.68 eV off (root mean square), where 0.5 was allowed and predicting no change gives 0.70. A change of insulator was 0.69 eV off for electrons, against 0.64, and 0.87 for holes, against 0.92. Without silica, both were about twice as far off as predicting no change. Against internal photoemission, the conduction edges of insulators other than silica lay 0.5 eV too low on silicon, on average, and 0.5 eV too high on germanium. Barriers for holes were 0.7 eV too high on average, and Al₂O₃'s and HfO₂'s on silicon 0.9 to 2.3 eV too high. Nine of the alloy channels weren't compared, SiGe among them. The channel's gap, which the barrier for electrons subtracts, is unchecked, as are the density, the permittivity and the bonds.", "properties": {}}, "caveats": ["By our own rule, a cell is partly crystallised if its cations' strongest Bragg peak is over half a perfect crystal's. Glassy ones have 0.15 to 0.4 of it, and some lie between.", "The hybrid's gaps of these glasses can miss those of real films by about 2 eV either way. Silica's is 9.9 eV against a measured 8.9 (Afanas'ev and Stesmans, 2000)."], "quench_ps": 14.1, "partly_crystallised": false, "density_g_cm3": 3.478, "optical_permittivity_zz": 3.665, "gap_ev": {"r2scan": 4.322, "hse06": 5.479, "dielectric_dependent_pbe0": 6.452, "dielectric_dependent_pbe0_with_vibrations": 6.216}, "cations": {"Al": {"anions_around": 4.444, "median_bond_angstrom": 1.788}, "Sc": {"anions_around": 5.964, "median_bond_angstrom": 2.124}}, "largest_force_left_ev_angstrom": 0.036, "structure_from_learned_potential": {"lattice_angstrom": [[11.089, 0.0, 0.0], [0.0, 11.089, 0.0], [0.0, 0.0, 11.089]], "sites_fractional": [["Al", 0.7032, 0.2577, 0.031], ["O", 0.2389, 0.8032, 0.0141], ["O", 0.4498, 0.9477, 0.0312], ["O", 0.571, 0.64, 0.3193], ["O", 0.289, 0.7945, 0.3006], ["O", 0.4893, 0.9317, 0.2879], ["Al", 0.2419, 0.1975, 0.1757], ["Al", 0.5417, 0.5573, 0.1718], ["O", 0.5549, 0.8412, 0.6971], ["Sc", 0.9793, 0.1647, 0.5932], ["O", 0.1265, 0.2874, 0.6078], ["O", 0.8422, 0.2981, 0.5813], ["Sc", 0.8583, 0.4977, 0.5966], ["Sc", 0.9933, 0.0018, 0.364], ["Sc", 0.9916, 0.2545, 0.0097], ["O", 0.6141, 0.0381, 0.5399], ["O", 0.3452, 0.1402, 0.6068], ["Sc", 0.4692, 0.761, 0.4076], ["O", 0.9136, 0.5747, 0.9463], ["O", 0.9405, 0.5075, 0.2016], ["Sc", 0.2932, 0.6907, 0.1538], ["Al", 0.4559, 0.3196, 0.9732], ["O", 0.6076, 0.1887, 0.3477], ["O", 0.3168, 0.4104, 0.6561], ["Al", 0.7662, 0.7214, 0.1569], ["Sc", 0.2298, 0.4255, 0.0573], ["O", 0.0173, 0.4948, 0.7019], ["O", 0.2231, 0.0437, 0.149], ["O", 0.9162, 0.1096, 0.7576], ["O", 0.5019, 0.4756, 0.0253], ["O", 0.4408, 0.3952, 0.4164], ["O", 0.5017, 0.5275, 0.7601], ["O", 0.4856, 0.6433, 0.546], ["O", 0.7847, 0.8936, 0.6913], ["Sc", 0.523, 0.1523, 0.6571], ["Sc", 0.6288, 0.5208, 0.8932], ["O", 0.649, 0.8161, 0.4588], ["O", 0.8958, 0.307, 0.866], ["O", 0.8087, 0.675, 0.306], ["Al", 0.3465, 0.5, 0.7843], ["Al", 0.3149, 0.4804, 0.3688], ["O", 0.6545, 0.9195, 0.9181], ["Sc", 0.7542, 0.2868, 0.7518], ["O", 0.7112, 0.6847, 0.861], ["O", 0.263, 0.6325, 0.7637], ["O", 0.5993, 0.3046, 0.6161], ["Sc", 0.5085, 0.4668, 0.5752], ["Al", 0.6063, 0.7965, 0.8394], ["O", 0.0398, 0.1856, 0.4023], ["O", 0.3546, 0.8385, 0.5366], ["Al", 0.5287, 0.8614, 0.1444], ["Sc", 0.4093, 0.733, 0.688], ["Sc", 0.2203, 0.2057, 0.4645], ["Sc", 0.2521, 0.2398, 0.7549], ["O", 0.4663, 0.7382, 0.881], ["Al", 0.7823, 0.4445, 0.2005], ["O", 0.738, 0.1039, 0.0088], ["O", 0.833, 0.3593, 0.3338], ["Sc", 0.9368, 0.8267, 0.6088], ["Sc", 0.1943, 0.7678, 0.4602], ["Al", 0.3667, 0.8498, 0.9317], ["O", 0.1135, 0.2929, 0.163], ["Sc", 0.6503, 0.013, 0.3596], ["O", 0.6885, 0.5008, 0.4965], ["O", 0.0208, 0.7823, 0.4149], ["O", 0.6572, 0.1192, 0.779], ["O", 0.0663, 0.4232, 0.9679], ["O", 0.194, 0.9986, 0.4366], ["O", 0.9375, 0.9948, 0.5312], ["O", 0.3174, 0.3956, 0.8981], ["O", 0.3118, 0.8862, 0.7841], ["O", 0.84, 0.6756, 0.5321], ["O", 0.6849, 0.8609, 0.1719], ["O", 0.3466, 0.2902, 0.1031], ["O", 0.7848, 0.4741, 0.7596], ["O", 0.328, 0.1739, 0.3114], ["Sc", 0.5552, 0.077, 0.9456], ["O", 0.9585, 0.7513, 0.7837], ["Sc", 0.3099, 0.9837, 0.2998], ["Sc", 0.7892, 0.0122, 0.8337], ["Sc", 0.8383, 0.9776, 0.1236], ["O", 0.0001, 0.9232, 0.1977], ["O", 0.8245, 0.3284, 0.0959], ["Sc", 0.0137, 0.3638, 0.3236], ["Sc", 0.1407, 0.7728, 0.8025], ["O", 0.1535, 0.5889, 0.1025], ["O", 0.5521, 0.2202, 0.0765], ["O", 0.6428, 0.3352, 0.902], ["O", 0.1278, 0.8227, 0.6287], ["O", 0.136, 0.0844, 0.6954], ["O", 0.865, 0.7881, 0.0445], ["O", 0.2479, 0.5948, 0.4616], ["O", 0.9684, 0.0679, 0.0054], ["Al", 0.0549, 0.0758, 0.8359], ["Al", 0.0093, 0.5398, 0.066], ["O", 0.8167, 0.0342, 0.2954], ["O", 0.6194, 0.4156, 0.2351], ["Sc", 0.4927, 0.2882, 0.2572], ["O", 0.4726, 0.7141, 0.1273], ["Al", 0.9434, 0.4562, 0.8388], ["O", 0.0868, 0.9273, 0.8783], ["Al", 0.6589, 0.8974, 0.5971], ["Al", 0.6948, 0.6554, 0.4282], ["Sc", 0.2557, 0.971, 0.6273], ["Al", 0.9366, 0.6513, 0.3972], ["O", 0.9962, 0.5117, 0.452], ["O", 0.4332, 0.1927, 0.8521], ["O", 0.7044, 0.5815, 0.1099], ["O", 0.1386, 0.1981, 0.898], ["Al", 0.8603, 0.7149, 0.9011], ["Sc", 0.1484, 0.4664, 0.576], ["O", 0.3555, 0.5219, 0.2193], ["Sc", 0.1056, 0.9398, 0.0587], ["Sc", 0.7046, 0.3176, 0.4452], ["O", 0.1932, 0.3778, 0.3929]]}, "structure_after_r2scan": {"lattice_angstrom": [[11.127, 0.088, -0.121], [0.088, 11.14, 0.011], [-0.121, 0.011, 10.972]], "sites_fractional": [["Al", 0.7037, 0.2561, 0.033], ["O", 0.2399, 0.8023, 0.0116], ["O", 0.4527, 0.9465, 0.0287], ["O", 0.571, 0.64, 0.3194], ["O", 0.2887, 0.7965, 0.3], ["O", 0.4895, 0.9306, 0.2882], ["Al", 0.2442, 0.1961, 0.1738], ["Al", 0.5418, 0.5562, 0.1734], ["O", 0.5528, 0.8441, 0.698], ["Sc", 0.9796, 0.1676, 0.5928], ["O", 0.1268, 0.2884, 0.6079], ["O", 0.8415, 0.2998, 0.5804], ["Sc", 0.8593, 0.495, 0.5956], ["Sc", 0.9931, 0.0063, 0.3631], ["Sc", 0.9922, 0.2542, 0.0135], ["O", 0.6086, 0.0359, 0.5372], ["O", 0.342, 0.1392, 0.6084], ["Sc", 0.4686, 0.7605, 0.4081], ["O", 0.911, 0.5735, 0.9449], ["O", 0.9408, 0.5049, 0.1997], ["Sc", 0.2921, 0.6896, 0.1544], ["Al", 0.455, 0.3199, 0.9734], ["O", 0.6079, 0.1895, 0.3466], ["O", 0.317, 0.4098, 0.6556], ["Al", 0.7657, 0.7189, 0.1536], ["Sc", 0.2291, 0.4254, 0.0586], ["O", 0.0176, 0.4923, 0.7039], ["O", 0.2255, 0.0434, 0.1483], ["O", 0.9128, 0.1125, 0.7557], ["O", 0.5027, 0.4731, 0.027], ["O", 0.4432, 0.396, 0.4173], ["O", 0.5012, 0.5245, 0.7627], ["O", 0.4838, 0.6442, 0.548], ["O", 0.7848, 0.895, 0.6881], ["Sc", 0.5224, 0.1546, 0.6513], ["Sc", 0.6312, 0.5202, 0.8975], ["O", 0.648, 0.8131, 0.46], ["O", 0.8973, 0.3066, 0.8676], ["O", 0.8081, 0.6716, 0.3045], ["Al", 0.347, 0.4996, 0.784], ["Al", 0.3142, 0.4796, 0.3707], ["O", 0.66, 0.9199, 0.9173], ["Sc", 0.7548, 0.2862, 0.751], ["O", 0.7112, 0.6837, 0.8578], ["O", 0.2649, 0.6335, 0.7624], ["O", 0.6014, 0.3045, 0.6131], ["Sc", 0.5124, 0.469, 0.5777], ["Al", 0.607, 0.7977, 0.8413], ["O", 0.038, 0.1879, 0.4013], ["O", 0.3525, 0.8395, 0.5355], ["Al", 0.5277, 0.8588, 0.1458], ["Sc", 0.4093, 0.7337, 0.6891], ["Sc", 0.2196, 0.2051, 0.4648], ["Sc", 0.252, 0.2385, 0.7577], ["O", 0.4699, 0.7381, 0.8821], ["Al", 0.7831, 0.4444, 0.2006], ["O", 0.7383, 0.1034, 0.0089], ["O", 0.8353, 0.3651, 0.3384], ["Sc", 0.9373, 0.8284, 0.6068], ["Sc", 0.1931, 0.7676, 0.4591], ["Al", 0.3682, 0.8473, 0.9331], ["O", 0.1167, 0.2931, 0.1649], ["Sc", 0.6493, 0.0143, 0.3574], ["O", 0.6872, 0.5038, 0.4981], ["O", 0.0184, 0.7815, 0.415], ["O", 0.6544, 0.1193, 0.7773], ["O", 0.0657, 0.4228, 0.9694], ["O", 0.1919, 0.0015, 0.4357], ["O", 0.9392, 0.9969, 0.5308], ["O", 0.3158, 0.3972, 0.8988], ["O", 0.3107, 0.8848, 0.785], ["O", 0.8413, 0.6742, 0.532], ["O", 0.6836, 0.8573, 0.1704], ["O", 0.3473, 0.289, 0.1037], ["O", 0.7852, 0.4726, 0.7586], ["O", 0.3293, 0.1736, 0.3132], ["Sc", 0.5571, 0.0767, 0.9445], ["O", 0.9602, 0.7513, 0.784], ["Sc", 0.311, 0.9842, 0.3028], ["Sc", 0.7897, 0.0122, 0.8305], ["Sc", 0.8378, 0.9739, 0.121], ["O", 0.0024, 0.9247, 0.1971], ["O", 0.8249, 0.3249, 0.1], ["Sc", 0.0149, 0.3655, 0.3239], ["Sc", 0.1419, 0.7737, 0.8041], ["O", 0.1518, 0.5901, 0.102], ["O", 0.5536, 0.2208, 0.0761], ["O", 0.6461, 0.3355, 0.9019], ["O", 0.1273, 0.8247, 0.6282], ["O", 0.1341, 0.0864, 0.6969], ["O", 0.8645, 0.7849, 0.0442], ["O", 0.247, 0.5952, 0.4606], ["O", 0.9689, 0.0688, 0.0037], ["Al", 0.0527, 0.0782, 0.8373], ["Al", 0.0088, 0.5405, 0.0658], ["O", 0.8151, 0.0321, 0.2921], ["O", 0.622, 0.4151, 0.2398], ["Sc", 0.4905, 0.2905, 0.2566], ["O", 0.4692, 0.7138, 0.1276], ["Al", 0.943, 0.4544, 0.8395], ["O", 0.0856, 0.929, 0.8759], ["Al", 0.6552, 0.8962, 0.5971], ["Al", 0.6966, 0.6555, 0.4277], ["Sc", 0.2528, 0.9713, 0.6283], ["Al", 0.9364, 0.6513, 0.3991], ["O", 0.9985, 0.5123, 0.4528], ["O", 0.4325, 0.1956, 0.852], ["O", 0.7024, 0.5794, 0.1076], ["O", 0.1392, 0.1973, 0.9014], ["Al", 0.8602, 0.7142, 0.8977], ["Sc", 0.149, 0.4663, 0.5777], ["O", 0.3549, 0.5197, 0.2194], ["Sc", 0.1067, 0.9408, 0.058], ["Sc", 0.7018, 0.3232, 0.4401], ["O", 0.1947, 0.3782, 0.395]]}, "run_times": ["r²SCAN and HSE06 on the channel's crystal in our DFT code (8 atoms): 41 s on 16 vCPUs (AMD EPYC).", "melt and quench of the insulator on the channel with PET-MAD, 10 runs (245 atoms): 1,006 to 1,972 s each on 16 vCPUs (AMD EPYC).", "r²SCAN relaxation of the stack in our DFT code, 10 runs (245 atoms): 187 to 433 s each on 16 vCPUs (Intel Xeon).", "melt, quench and vibrations of the glass with PET-MAD, on its energy's gradient, 6 runs (115 atoms): 2,485 to 3,586 s each on 4 vCPUs (AMD EPYC, Intel Xeon).", "r²SCAN relaxation of the glass in our DFT code, 6 runs (115 atoms): 96 to 172 s each on 16 vCPUs (AMD EPYC, Intel Xeon).", "levels of the glass in our DFT code, once with HSE06 and twice with dielectric-dependent PBE0, 6 runs (115 atoms): 283 to 730 s each on 16 vCPUs (AMD EPYC, Intel Xeon)."]}